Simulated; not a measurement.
{"formula": "Ba2Eu2Cu2Ti2O11", "space_group": "P4/mmm", "property": "a calculation that gave no result", "of": {"calculation": "the Raman spectrum"}, "method": {"name": "the Raman spectrum, for the crystal as relaxed in r²SCAN", "program": "dft"}, "notes": ["The remaining notes are on the crystal's structure and ground state.", "r²SCAN can make the volume of a compound of divalent Eu 5% too small. It also binds trivalent Eu too weakly, by about 0.6 eV for each Eu atom beyond its usual error, in our test against measurement. r²SCAN binds monovalent Cu in oxides too weakly against divalent Cu and the metal, by about 0.1 eV for each Cu atom in our test against measurement. So it makes Cu₂O unstable against CuO and Cu, though the real one is stable.", "r²SCAN can give a metal moments that are too large, or that the real one lacks, and can choose the wrong order."], "caution": "The crystal's structure or ground state is in some doubt; see the notes after the results.", "structure": {"cell": {"a": 3.893, "c": 15.688}, "sites": [["Ba", "2g", 0, 0, 0.264], ["Eu", "1a", 0, 0, 0], ["Eu", "1b", 0, 0, 0.5], ["Cu", "2h", 0.5, 0.5, 0.3928], ["Ti", "2h", 0.5, 0.5, 0.1257], ["O", "1c", 0.5, 0.5, 0], ["O", "2h", 0.5, 0.5, 0.245], ["O", "4i", 0, 0.5, 0.115], ["O", "4i", 0, 0.5, 0.4058]], "relaxed_in": "r²SCAN", "starting_structure": "a calculated one from the Materials Project"}, "ground_state": {"method": "r²SCAN", "program": "dft", "energy_above_hull_meV_per_atom": 10, "magnetic_order": "antiferromagnetic"}, "notes_on_the_results": {"notes": ["The electrons changed their state as the atoms were moved, so the forces give no frequencies.", "The remaining notes are on the crystal's structure and ground state.", "Its Eu has a moment of about 6 μB, which marks it as trivalent, or nearly so. The real trivalent ion has no moment in its ground state, since its orbital moment, which is left out here, cancels its spin. r²SCAN also puts its one empty majority-spin 4f level at or just above the Fermi level, which closes any real gap or makes it far too narrow.", "r²SCAN puts europium's filled 4f states too high, which often closes a gap. In that functional the crystal's electrons nearly fill whole bands, so the real one may well be a semiconductor."]}, "run_times": {"this_calculation": ["r²SCAN finite-difference Γ-point phonons with their ground state, stopped by an error (38 atoms, 196 k-points, spin-polarised): 5.1 h on 16 vCPUs (Intel Xeon)."]}}